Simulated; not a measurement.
{"formula": "C6H6Cl2CuN4", "space_group": "P-1", "property": "refractive index and optical absorption", "method": {"name": "r²SCAN+rVV10 by independent particles, moved to HSE06's gap, without excitons, local fields, phonons or spin–orbit coupling", "program": "dft", "known_error": "We have no test on magnets, and in our tests on 54 other crystals with direct gaps over 1.2 eV, it missed the refractive index measured below the gap by 3% on average."}, "notes": ["The onsets share the error of HSE06's gap. In our tests on 44 magnetic insulators of 3d metals, HSE06 missed the measured gap, mostly an edge of absorption, by 0.7 eV on average, and was usually too wide.", "Coordinates of k are in the reciprocal axes of the conventional cell.", "The remaining notes are on the crystal's structure and ground state.", "Another structure of this formula may hold other molecules, as an isomer does, and then isn't a form of the same compound.", "Without a U, the gap in r²SCAN+rVV10 of a compound with moments on an open d shell can be several times too narrow.", "r²SCAN+rVV10 can choose the wrong magnetic order, or give one to a crystal that really has none."], "caution": "Some of these results are doubtful; see the notes after them.", "values": {"refractive_index_at_long_wavelengths": 1.78, "electronic_permittivity": 3.15, "refractive_index_at_589_nm": 1.81, "refractive_index_at_589_nm_by_polarisation": {"at 19° from a": 1.56, "at 30° from c": 1.83, "at 53° from b": 2.02}, "birefringence_at_long_wavelengths": 0.418, "birefringence_at_589_nm": 0.455, "abbe_number": 28, "onset_of_direct_absorption_at_1_per_μm_eV": 3.37, "onset_above_band_gap_eV": 0.21, "onset_of_direct_absorption_at_10_per_μm_eV": 5.25, "direct_absorption_at_589_nm_per_μm": 0, "efficiency_of_an_ideal_solar_cell_0.5_μm_thick_by_direct_absorption_percent": 0.8}, "structure": {"cell": {"a": 6.693, "b": 7.91, "c": 9.668, "alpha": 67.99, "beta": 71.57, "gamma": 90.39}, "sites": [["Cu", "2i", 0.2052, 0.4217, 0.0588], ["C", "2i", 0.2131, 0.1786, 0.3778], ["C", "2i", 0.2158, 0.1369, 0.5292], ["C", "2i", 0.2377, 0.2803, 0.576], ["C", "2i", 0.2614, 0.4598, 0.4676], ["C", "2i", 0.263, 0.4914, 0.3159], ["C", "2i", 0.2973, 0.6835, 0.195], ["N", "2i", 0.2356, 0.3528, 0.2728], ["N", "2i", 0.307, 0.6716, 0.045], ["N", "2i", 0.3491, 0.8189, 0.928], ["N", "2i", 0.3889, 0.9431, 0.8129], ["H", "2i", 0.1682, 0.7591, 0.231], ["H", "2i", 0.1922, 0.0734, 0.3354], ["H", "2i", 0.1984, -0.0054, 0.61], ["H", "2i", 0.236, 0.253, 0.6951], ["H", "2i", 0.281, 0.5751, 0.4992], ["H", "2i", 0.4478, 0.757, 0.1787], ["Cl", "2i", 0.1652, 0.1363, 0.0686], ["Cl", "2i", 0.2067, 0.5498, 0.8068]], "relaxed_in": "r²SCAN+rVV10", "starting_structure": "a measured one from the Crystallography Open Database"}, "ground_state": {"method": "r²SCAN+rVV10", "program": "dft", "energy_above_hull_meV_per_atom": 330, "magnetic_order": "ferromagnetic", "kind_of_order_is_decided_in_this_method": false}, "notes_on_the_results": {"notes": ["Every transition is moved up by 1.88 eV, which makes the least direct gap 3.34 eV, as in HSE06. The band gap in HSE06 is 3.16 eV, and without a phonon or the flip of a spin nothing is absorbed between the two.", "The transition across r²SCAN+rVV10's least direct gap, at a point near k = (0.39, 0.37, −0.08), is forbidden or nearly so: its Kane energy 2|p|²/m is under 0.01 eV. The first transition at that point whose mean Kane energy is 1 eV or more lies 3.00 eV higher.", "Some polarisation reaches 1 per μm at 3.34 eV, but from 3.48 to 3.80 eV none does, and only at 5.24 eV do they all. The first polarisation lies at 43° from b and the last at 26° from a, 37° apart. In between, the strongest absorption falls back to 0.18 per μm, at 3.52 eV.", "Up to 10 eV, the mean ε₂, smoothed by 0.1 eV, has peaks of 0.42 at 4.0 eV, 2.3 at 5.9 eV, 3.4 at 7.1 eV and 1.9 at 9.7 eV.", "Sunlight (AM1.5G) offers 1.2 mA/cm² above the band gap of 3.16 eV, of which a film 500 nm thick on a mirror, with no reflection at its front, absorbs 0.3 by direct transitions. With only the radiative loss of a perfect absorber with that gap, a film's efficiency would be 0.8%. That is as uncertain as the absorption near the edge.", "The shift exceeds the gap that it corrects, so the strength of the absorption near the edge is uncertain. Where that absorption is strong, the index is uncertain too, even at long wavelengths. In a magnet one shift for all transitions is crude, and those within an ion's own shell, which colour many such crystals, are missing. Local fields, which are strong in a molecule or a molecular ion, would lower the index most along its bonds, and can halve the birefringence.", "A weaker band lies below the main absorption, and the onset at 1 per μm may be either's.", "The remaining notes are on the crystal's structure and ground state.", "Another structure of this formula, in space group P2_1, lies 150 meV per atom below the crystal.", "The magnetic order is undecided, since the lowest states are too close to rank with confidence.", "The gap depends on the order: in r²SCAN+rVV10 and on the same k-points, another state, with opposed spins and no net moment, has a gap that is 0.08 eV wider."]}, "run_times": {"this_property": ["HSE06 single point with band energies (38 atoms, 18 k-points, bands at 9 k-points, spin-polarised): 55 s on 16 vCPUs (AMD EPYC).", "r²SCAN+rVV10 single point with independent-particle optics (38 atoms, 120 k-points, 186 bands, k·p interpolation between the k-points, spin-polarised): 1.7 min on 16 vCPUs (AMD EPYC).", "r²SCAN+rVV10 single point with independent-particle optics (38 atoms, 120 k-points, 1 k-point for the optics, 47 empty bands, spin-polarised): 92 s on 16 vCPUs (AMD EPYC).", "Together these used 67 vCPU-minutes."]}}